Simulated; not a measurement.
{"formula": "BaAg2PdF6", "space_group": "C2/m", "property": "point defect", "of": {"defect": "Co on Pd's site"}, "method": {"name": "r²SCAN supercell at one k-point, searched from several starting structures in PBEsol, corrected for its size, and set against HSE06's band edges", "program": "VASP 6.6.1, with our DFT code for the band edges and the permittivity, and pydefect 0.10.1 for the correction", "known_error": "Twenty-nine levels of Ti to Cu, nearly all in tetrahedral semiconductors, were 0.2 eV from measured ones on average, but both in gaps of over 3.5 eV were 0.8 too high; formation energies were 0.5 eV off for Schottky and Frenkel pairs, nearly all in halides, and a like calculation of neutral oxygen vacancies was 0.8 eV off."}, "notes": ["Charges from +3 to −1 were calculated, in a supercell of 60 atoms whose images lie 9.9 Å apart. There, at one mean-value k-point, away from Γ, VASP relaxed 22 defect structures with PBEsol, and then, with r²SCAN, the best at each charge that the defect held. A relaxation stops, often at its first step in the second functional, once it is predicted to gain under 4 meV more in the first or 8 meV in the second, and that gain is counted. One that runs out of steps may have up to 50 meV left. The size correction (after Kumagai and Oba) uses a static permittivity of 6.7 to 9.4 by axis.", "Only the nearest neighbours are listed, so longer bonds may be left out.", "The remaining notes are on the crystal's structure and ground state.", "r²SCAN puts Cu's and Ag's filled d levels too high, so such a compound's gap is typically 1 to 2 eV too narrow, and can close."], "caution": "Some of these results are doubtful; see the notes after them.", "structure": {"cell": {"a": 9.145, "b": 5.772, "c": 6.689, "beta": 114.13}, "sites": [["Ag", "4i", 0.213, 0, 0.6998], ["Ba", "2a", 0, 0, 0], ["Pd", "2d", 0, 0.5, 0.5], ["F", "4e", 0.25, 0.25, 0], ["F", "8j", 0.0815, 0.2552, 0.3659]], "relaxed_in": "r²SCAN", "starting_structure": "a calculated one from the Alexandria database"}, "values": {"stable_charges": null, "transition_levels": null, "formation_energy_with_fermi_level_at_valence_band_top_eV": null, "formation_energy_with_fermi_level_in_mid_gap_eV": null}, "ground_state": {"method": "r²SCAN", "program": "our DFT code", "energy_above_hull_meV_per_atom": 66, "magnetic_order": "none"}, "notes_on_the_results": {"notes": ["The band edges are HSE06's, by our DFT code, 3.3 eV apart. Aligned by the mean electrostatic potential, HSE06's valence-band top lies 0.98 eV below r²SCAN's, and its conduction-band bottom 0.90 eV above r²SCAN's, whose gap is 1.41 eV with the supercell's settings. Unless it is said below, a deep level stays put while those edges move, so its depth changes by that edge's shift.", "The defect's levels aren't settled, since at a charge of +3 a run didn't finish or didn't settle.", "The study goes on without counting those runs of the defect, so none of the numbers below is settled. That leaves no calculated state at a charge of +3, though one there may be stable. It may lie far lower, so any formation energy below may be far too high, and any charge beyond those that were calculated is a guess. The states that are counted give no level in the gap.", "At a charge of 0, with three unpaired electrons and 91% of the atoms' spin on one Co, it has 4 F at 1.90 to 1.94 Å, where Pd had 4 F at 1.98 Å.", "Formation energy, not settled: 1.37 eV with the Fermi level in mid-gap (1.37 eV at the valence-band top and 1.37 eV at the conduction-band bottom), under the conditions of growth that favour the defect most, with chemical potentials, counted from the elements at 0 K, of −3.18 eV for Co and −0.36 eV for Pd, in equilibrium with solid AgF from our own calculations, solid Ag₂PdF₄ (structure by analogy), solid Ba₂PdF₆ from the Materials Project, solid Ag₅F₄ from our own calculations and solid BaCoF₅ (structure by analogy). These energies put the crystal 66 meV per atom above its competing phases of other formulas, so it is taken as level with them, which narrows the chemical potentials' range or fixes them.", "Where Co has a partly filled d or f shell, its levels are less sure, since r²SCAN misplaces such a shell. At a charge of −1 a state with four unpaired electrons lay lowest in PBEsol, but had some of its charge in a band. So the one that was kept, with no unpaired electrons, may be an excited state, and that charge more stable than it seems.", "These further numbers aren't settled. A state at a charge of +1 isn't counted, since some of the charge is in a band. If it is counted, then by r²SCAN's own states, at +1, 0 and −1, (+1/0) lies 0.15 eV above the valence-band top. A carrier in a wide orbital is counted from its band edge there, and moves with it from r²SCAN to HSE06. The energy of so spread a hole depends on the cell. At its one k-point, the perfect crystal's highest filled level lies 0.06 eV below the valence-band top."]}, "run_times": {"this_property": ["Our DFT code, r²SCAN single point (10 atoms, 60 k-points): 12 s on 4 vCPUs (Intel Xeon).", "Our DFT code, HSE06 single point with band energies (10 atoms, 60 k-points, bands at 3 k-points): 2.1 min on 16 vCPUs (Intel Xeon).", "Our DFT code, r²SCAN single point with band energies (10 atoms, 144 k-points, bands at 4 k-points): 13 s on 4 vCPUs (Intel Xeon).", "Our DFT code, r²SCAN DFPT Γ-point phonons, permittivity and Born charges with their ground state (10 atoms, 96 k-points, further k-points of its own for the field's response): 77 s on 16 vCPUs (Intel Xeon).", "pydefect, finite-size charge corrections, 22 runs: 1 to 3 s each on 4 vCPUs, summing to 49 s.", "Its runs, timed or not, include those on the perfect crystal, and any on an element, but not those behind its hull of competing phases."]}}